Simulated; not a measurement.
{"formula": "La3Mg3In8", "space_group": "Immm", "property": "phonon-limited electrical resistivity", "method": {"name": "Harmonic phonons and their coupling to the electrons by linear response in r²SCAN, without spin–orbit coupling, and then the Boltzmann equation, whose result our own script scales to the converged plasma energy", "program": "dft", "known_error": "In our tests it gave 0.35 to 1.6 times the measured resistivities of 37 compounds, and typically 0.85 times."}, "notes": ["The mesh of phonons stands for a supercell 14 Å wide. The electrons' smearing of 0.4 eV, with which the phonons were calculated, can hide a weak charge-density wave. For the sums over the Fermi surface, the phonons and their coupling were interpolated onto a much denser mesh.", "The resistivity that is given without an axis is the inverse of the conductivity's mean over directions, the mean free path is a mean too, and the plasma energy a root mean square.", "In our tests on 20 superconductors, λ in r²SCAN was typically 1.5 times the value inferred from experiment."], "caution": "Some of these results are doubtful; see the notes after them.", "structure": {"cell": {"a": 4.763, "b": 10.773, "c": 14.348}, "sites": [["La", "2a", 0, 0, 0], ["La", "4i", 0, 0, 0.2989], ["Mg", "2d", 0.5, 0, 0.5], ["Mg", "4h", 0, 0.1913, 0.5], ["In", "8l", 0, 0.2884, 0.1386], ["In", "8l", 0, 0.3668, 0.3452]], "relaxed_in": "r²SCAN", "starting_structure": "a calculated one from the Alexandria database"}, "values": {"resistivity_300K_microohm_cm": 47, "resistivity_by_axis_300K_microohm_cm": {"a": 45, "b": 37, "c": 68}, "resistivity_rise_300K_percent_per_K": 0.35, "resistivity_77K_microohm_cm": 9.6, "resistivity_of_8nm_wire_along_best_of_three_axes_300K_microohm_cm": 58, "current_weighted_mean_free_path_300K_nm": 7.0, "drude_lifetime_300K_fs": 12, "electronic_thermal_conductivity_by_wiedemann_franz_300K_W_per_m_K": 16, "plasma_energy_eV": 3.0, "plasma_energy_by_axis_eV": {"a": 3.0, "b": 3.4, "c": 2.5}, "root_mean_square_fermi_speed_1e6_m_per_s": 0.51, "states_of_both_spins_at_fermi_level_per_eV_per_atom": 0.34, "electron_phonon_coupling_lambda": 0.34, "transport_electron_phonon_coupling": 0.35, "phonon_energy_below_which_half_of_the_transport_coupling_lies_meV": 9.7, "phonon_energy_below_which_half_of_the_resistivity_at_77K_lies_meV": 8.7}, "ground_state": {"method": "r²SCAN", "program": "dft", "energy_above_hull_meV_per_atom": 5, "magnetic_order": "none"}, "notes_on_the_results": {"notes": ["The density of states is averaged over much less than 0.1 eV, and a mean over that range differs from it.", "In μΩ cm, the resistivity is 1207 times the transport coupling, λ_tr, over the square of the plasma energy in eV, times 0.98 for how fully 300 K excites the phonons, and times 1.03 for the rest: the current favours the states that scatter least, and the bands change within kT of the Fermi level. The rise with temperature and the value at 77 K are by Ziman's formula, which at 77 K lay 10 to 80% above the full Boltzmann equation in our tests.", "The wire is a square one along b, the best of three directions at right angles, whose walls scatter every electron diffusely. Wires in other directions may differ: in our two tests on cubic metals, they gave up to 7% more in NiAl, and about twice as much in ReO₃.", "The mean free path isn't scaled to the converged plasma energy, and its convergence with the mesh for the Fermi surface wasn't checked. With an eighth of the points on the mesh for the Fermi surface, the resistivity comes out within 1%, and the wire's differs by under 1%. The full mesh's density of states is within 3% of the converged one. The phonons' own mesh wasn't refined. The phonons were calculated directly at none of the wavevectors that would double the primitive cell, so an instability there could be missed."]}, "run_times": {"this_property": ["r²SCAN single point (14 atoms, 45 k-points): 15 s on 4 vCPUs (Intel Xeon).", "r²SCAN single point (14 atoms, 288 k-points): 23 s on 16 vCPUs (Intel Xeon).", "r²SCAN relaxation (14 atoms, 135 k-points, 2 steps): 11 s on 16 vCPUs (Intel Xeon).", "r²SCAN DFPT electron–phonon coupling with its ground state, Boltzmann resistivity and Eliashberg equations (14 atoms, 72 k-points, 9-point q-mesh, 1,944-point fine k- and q-mesh): 65 min on 60 vCPUs (AMD EPYC).", "Together these used 65 vCPU-hours."]}}